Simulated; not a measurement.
{"formula": "C2H7CuNO6P2", "space_group": "P2_1/c", "property": "band gap", "method": {"name": "HSE06, without phonons or spin–orbit coupling", "program": "dft", "known_error": "In our tests on nine magnetic oxides of copper, HSE06's gap was always wider than the measured one, by 1.4 eV on average."}, "notes": ["HSE06's band edges were sought on its k-mesh, at points where the ground state's bands lie at or near their edges, and where its own levels pointed to a narrower gap. So a place that symmetry doesn't fix is usually taken from those bands, and is only rough.", "Excitations within a partly filled d shell can absorb light far below this gap.", "Coordinates of k are in the reciprocal axes of the conventional cell.", "The remaining notes are on the crystal's structure and ground state.", "r²SCAN binds monovalent Cu in oxides too weakly against divalent Cu and the metal, by about 0.1 eV for each Cu atom in our test against measurement. So it makes Cu₂O unstable against CuO and Cu, though the real one is stable.", "r²SCAN+rVV10 can choose the wrong magnetic order, or give one to a crystal that really has none."], "caution": "The crystal's structure or ground state is in some doubt; see the notes after the results.", "values": {"band_gap_eV": 4.4, "gap_type": "indirect, but nearly direct", "valence_top_at": "zone-boundary point k = (0, 0, 0.5)", "conduction_bottom_at": "zone-boundary point k = (0.5, 0, −0.5)", "least_direct_gap_eV": 4.41, "least_direct_gap_at": "near k = (0.33, 0, −0.67)", "sizes_of_the_largest_moments_within_atomic_spheres_μB": {"Cu": 0.76}}, "structure": {"cell": {"a": 8.714, "b": 7.346, "c": 13.177, "beta": 123.93}, "sites": [["N", "4e", 0.2405, 0.1785, 0.4757], ["H", "4e", -0.0013, 0.7836, 0.3289], ["H", "4e", 0.0471, 0.7539, 0.6267], ["H", "4e", 0.0977, 0.1316, 0.0119], ["H", "4e", 0.1715, 0.5498, 0.043], ["H", "4e", 0.2077, 0.0942, 0.4043], ["H", "4e", 0.2493, 0.1466, 0.6374], ["H", "4e", 0.4585, 0.6095, 0.6715], ["Cu", "4e", 0.4745, 0.1956, 0.0252], ["C", "4e", 0.0879, 0.189, 0.9323], ["C", "4e", 0.2698, 0.0633, 0.5774], ["P", "4e", 0.116, 0.4982, 0.3546], ["P", "4e", 0.4914, 0.0198, 0.3325], ["O", "4e", 0.0221, 0.6602, 0.3748], ["O", "4e", 0.035, 0.0383, 0.7215], ["O", "4e", 0.328, 0.5222, 0.4309], ["O", "4e", 0.3829, 0.6133, 0.8586], ["O", "4e", 0.4287, 0.0107, 0.1949], ["O", "4e", 0.4759, 0.2157, 0.3598]], "relaxed_in": "r²SCAN+rVV10", "starting_structure": "a measured one from the Crystallography Open Database"}, "ground_state": {"method": "r²SCAN+rVV10", "program": "dft", "energy_above_hull_meV_per_atom": 134, "band_gap_eV": 1.82, "magnetic_order": "antiferromagnetic", "kind_of_order_is_decided_in_this_method": false}, "notes_on_the_results": {"notes": ["The remaining notes are on the crystal's structure and ground state.", "The magnetic order is undecided, since the lowest states are too close to rank with confidence.", "The gap depends on the order: in r²SCAN+rVV10 and on the same k-points, another state, with a net moment of 0.5 μB per formula unit, has a gap that is 0.08 eV narrower."]}, "run_times": {"this_property": ["HSE06 single point with band energies (76 atoms, 12 k-points, bands at 6 k-points, spin-polarised): 97 s on 32 vCPUs (AMD EPYC)."]}}